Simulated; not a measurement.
{"formula": "Sc2Pd6Pt", "space_group": "Fmmm", "property": "orbital make-up of the electronic states", "method": {"name": "r²SCAN, with Löwdin's projections of the states", "program": "our DFT code", "known_error": "In our tests on 61 crystals, our DFT code and VASP agreed within 0.05 eV on a centre and 1 point on a share nine times in ten, but another choice of orbitals often changes a share by 10 to 60% of itself, and typically moves a centre by 0.1 eV, or by 0.3 for an early metal's d and 0.7 for a metal's p."}, "notes": ["Our DFT code projects the states on free atoms' orbitals, made orthogonal by Löwdin's method, and our own script averages over energy, so counts and shares are approximate.", "A shell's centre is the mean energy of the middle 80% of its filled states, over all its element's atoms, and its marks are the means around their 10% and 90% points. Its count includes its share of the bonds, so a formally empty shell has one too.", "Energies are from the Fermi level, and states are counted down to −12 eV, or −17 for Sc 3d. A shell may have gaps between its marks, so its centre is a mean and needn't be a level. Weight in a distant band can pull a mark far out, and the centre too.", "Densities of states are of both spins, and are converged to about 5%, except beside narrow peaks and in dips. Those at the Fermi level are averaged over about 0.1 eV, so beside a steep edge they take in its tail.", "The rest of the states lies in shells that aren't named, such as most elements' outer s, or in no orbital, as between the atoms. Most metals' empty p shells aren't projected on, so their neighbours' counts and shares take in part of that weight.", "The d shell of Sc is wide enough to take in part of the neighbours' states, so its weight in the filled states and at the Fermi level can be too high.", "These states are calculated without spin–orbit coupling, which would split Pt 5d."], "values": {"filled_shells": {"Sc 3d": {"electrons_per_atom": 1.7, "centre_eV": -2.75, "lower_mark_eV": -4.8, "upper_mark_eV": -0.7}, "Pd 4d": {"electrons_per_atom": 9.3, "centre_eV": -2.73, "lower_mark_eV": -4.5, "upper_mark_eV": -1.0}, "Pt 5d": {"electrons_per_atom": 9.0, "centre_eV": -3.36, "lower_mark_eV": -4.9, "upper_mark_eV": -1.1}}, "states_at_the_fermi_level_per_eV_per_atom": 0.43, "mean_states_per_eV_per_atom_in_ranges_from_the_fermi_level": {"−1.5 to 0 eV": 1.12, "−0.3 to 0 eV": 0.48, "0 to 0.3 eV": 0.4, "0 to 1.5 eV": 0.34}, "shares_at_the_fermi_level_percent": {"Pd 4d": 49, "Sc 3d": 14, "Pt 5d": 9, "the rest": 28}, "states_at_the_fermi_level_per_eV_per_atom_of_its_element": {"Sc 3d": 0.28, "Pd 4d": 0.32, "Pt 5d": 0.34}}, "structure": {"cell": {"a": 4.041, "b": 11.519, "c": 12.24}, "sites": [["Sc", "8i", 0, 0, 0.3505], ["Pd", "8h", 0, 0.3291, 0], ["Pd", "16m", 0, 0.1626, 0.1704], ["Pt", "4a", 0, 0, 0]], "relaxed_in": "r²SCAN", "starting_structure": "a calculated one from the Alexandria database"}, "ground_state": {"method": "r²SCAN", "program": "our DFT code", "energy_above_hull_meV_per_atom": 78, "magnetic_order": "none"}, "notes_on_the_results": {"notes": ["Within 1.5 eV of the Fermi level the density of states, per eV and atom and averaged over about 0.1 eV, is highest (2.02) at −1.30 eV. Within 1.5 eV of the Fermi level it is lowest (0.22) at +1.00 eV."]}, "run_times": {"this_property": ["Our DFT code, r²SCAN single point with density of states (9 atoms, 10×10×10 k-mesh, 18×18×18 k-mesh for the density of states): 49 s on 16 vCPUs (AMD EPYC)."]}}